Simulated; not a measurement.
{"formula": "CsI", "space_group": "Pm-3m", "property": "the electronic and static permittivities, Born charges and optical vibrations at Γ", "method": {"name": "the dielectric response, starting from the crystal as relaxed in PBE", "program": "our DFT code", "run_in": "PBE", "as_run": ["Our DFT code calculated the response to a field and the vibrations at Γ by perturbation theory in PBE, for the relaxed crystal. The k-mesh may be coarse for the vibrations. It wasn't refined further, since a small error in their forces would change the static permittivity by under 4%."], "by_quantity": ["birefringence: PBE, of the electrons alone, at long wavelengths; in size", "refractive index: PBE, of the electrons alone, at long wavelengths"], "in_general": "Perturbation theory gives the electronic permittivity and, except in most magnets, the Born charges. Where it can't take the ground state's functional, another stands in. Harmonic vibrations give the ions' part. Against measurements, r²SCAN's electronic permittivity was typically 5% off (HSE06's 2%), at worst 31% high or 66% low, and the top frequency 3%. Across 120 crystals, r²SCAN's static permittivity was typically 4% off below 20, and 21% above. Our DFT code gives the electrons' response and force constants. A repeat uses VASP. Our own scripts take slopes where runs give only forces or Berry phases, impose symmetry and sum rules, find the modes, and apply Gonze and Lee's formulas."}, "notes": ["Our DFT code calculated the response to a field and the vibrations at Γ by perturbation theory in PBE, for the relaxed crystal. The k-mesh may be coarse for the vibrations. It wasn't refined further, since a small error in their forces would change the static permittivity by under 4%."], "values": {"electronic_permittivity": 3.2, "static_permittivity": 9.3, "refractive_index": 1.789, "birefringence": 0, "lowest_optical_vibration_at_Γ_in_cm⁻¹": 47, "highest_vibration_at_Γ_without_the_longitudinal_shift_in_cm⁻¹": 47, "highest_vibration_at_Γ_with_the_longitudinal_shift_in_cm⁻¹": 79}, "structure": {"cell": {"a": 4.666}, "sites": [["Cs", "1a", 0, 0, 0], ["I", "1b", 0.5, 0.5, 0.5]], "relaxed_in": "PBE", "starting_structure": "a measured one from the Crystallography Open Database"}, "notes_on_the_results": {"notes": ["Electronic permittivity ε∞, with the ions held: 3.20. Well below the gap and above the vibrations, the mean gives a refractive index of 1.789.", "Born charges in e, as means over directions: Cs +1.33, I −1.33.", "Static permittivity, with the ions free and the cell held: 9.25. The ions' part comes from the vibration at 47 cm⁻¹, whose kinetic energy is 51% I and 49% Cs.", "Optical vibrations at Γ, without the longitudinal shift, in cm⁻¹: 47* (×3). Those marked * are infrared-active. With the field that a long polar wave brings, the highest frequency in any direction is 79 cm⁻¹."]}, "run_times": {"this_calculation": ["Our DFT code, PBE DFPT Γ-point phonons, permittivity and Born charges with their ground state (2 atoms, 5×5×5 k-mesh, 6×6×6 k-mesh for the field's response in a reduced basis): 6 s on 4 vCPUs (AMD EPYC)."]}}